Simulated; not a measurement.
{"material": "amorphous La₉₅Sc₅ oxynitride with 19% N", "family": "amorphous high-κ oxides", "design": {"base": "La", "second": "Sc", "second_percent": 5, "third": null, "third_percent": 0, "fourth": null, "fourth_percent": 0, "nitrogen": 19}, "nominal_atomic_percent": {"La": 40.09, "N": 10.98, "O": 46.82, "Sc": 2.11}, "method": "One cell of this glass, which learned potentials quenched from the melt and DFT then relaxed. One cell's values scatter about the glass's. Springs kept the hot anions from pairing. So fast a quench leaves more disorder than a real glass has, and the composition may really crystallise or unmix. VASP then calculated the cells in r²SCAN+rVV10 at one k-point, without spin. A cell counts as relaxed if no force is over 0.15 eV/Å. A learned potential proposes how the ions follow a strain or a field, and directions in which it slides are pinned. That can leave one cell's modulus a fifth too high. The moduli are Voigt's averages, an upper bound. Neighbours are counted within 1.32 times the cation's usual distance to its three nearest anions, and their means are over the cations. The mean bond length averages each kind of bond's median. The formation energy is from the elements' crystals and molecules, whose runs had their own cutoff and k-meshes, with no correction. The electrons' responses are plain r²SCAN's. The spectrum is of independent electrons on a finer mesh, with the empty bands raised by HSE06's shift. Tauc's line is fitted where α is 30,000 to 200,000 per cm, and no gap is given where it ends well below the cells' lowest transitions. The index is at 633 nm, from ε∞ in a finite field, with that spectrum's dispersion.", "check_against_measurements": {"summary": "Against measurements on dense films and bulk glasses of oxides and oxynitrides, this method's mean error, and its root-mean-square error in a change, were: density 1% low and 5% (45 cases); Young's modulus 18% low and 21% (29 cases); index 1% high and 3% (34 cases); dielectric constant κ 3% low and 37% (76 cases); Tauc gap 13% low and 23% (31 cases, and 1 with no value). Over amorphous materials of all sorts, they were 1% high and 2% for 50 bond lengths, and 1% high and 13% for 53 coordination numbers. No formation energy or thermal conductivity was compared.", "properties": {"density": {"bar": "met", "least_change_taken_as_resolved": "12%"}, "Young's modulus": {"bar": "missed, with an error in a change of 21% (23% among films), against a bar of 11% and 64% for predicting no change", "least_change_taken_as_resolved": "26%"}, "refractive index": {"bar": "missed, with an error in a change of 4.1% among films, against a bar of 3.5% and 19% for predicting no change", "least_change_taken_as_resolved": "7%"}, "dielectric constant κ": {"bar": "missed, with an error in a change of 37% (45% among films), against a bar of 15% and 90% for predicting no change", "least_change_taken_as_resolved": "57%"}, "Tauc gap": {"bar": "missed, with an error in a change of 23%, against a bar of 9% and 39% for predicting no change", "least_change_taken_as_resolved": "26%"}, "mean bond length": {"bar": "missed, with an error in a change of 2.7% among films, against a bar of 2% and 22% for predicting no change", "least_change_taken_as_resolved": "4%"}, "mean coordination number": {"bar": "missed, with an error in a change of 13% (15% among films), against a bar of 10% and 69% for predicting no change", "least_change_taken_as_resolved": "17%"}}}, "known_limit": "In the comparison with measurements, five of nine films with much La or Zr had a calculated κ of 1.6 to 1.8 times the measured one, though two of LaLuO₃ had a third too little. So a rise in κ that comes from adding either may not be real.", "atoms_in_the_cell": {"La": 40, "N": 11, "O": 48, "Sc": 3}, "density_g_per_cm3": 5.848, "youngs_modulus_gpa": 81.394, "mean_coordination": 5.698, "mean_bond_length_angstrom": 2.439, "formation_energy_ev_per_atom": -3.174, "bulk_modulus_gpa": 78.356, "shear_modulus_gpa": 30.671, "failures": [], "structure_from_the_learned_potential": {"cubic_cell_side_angstrom": 12.343, "positions_angstrom": {"La": [[0.93, 8.633, 4.843], [4.235, 5.921, 4.496], [2.661, 2.667, 6.598], [7.757, 7.835, 8.463], [1.552, 4.812, 10.009], [12.257, 11.522, 6.67], [4.653, 1.984, 11.415], [4.057, 2.103, 2.675], [9.12, 11.648, 8.025], [6.606, 11.702, 2.313], [7.594, 5.25, 5.867], [6.977, 7.323, 2.184], [1.234, 8.54, 8.63], [6.496, 9.509, 5.39], [0.979, 5.889, 2.282], [4.744, 5.939, 8.469], [0.803, 2.362, 0.377], [11.251, 7.409, 11.405], [8.211, 10.166, 11.724], [10.171, 5.808, 3.031], [11.594, 11.296, 11.148], [5.58, 11.731, 8.953], [7.405, 3.491, 2.541], [0.621, 12.204, 3.338], [2.079, 0.282, 9.158], [7.312, 5.354, 11.094], [5.196, 8.558, 11.277], [3.775, 9.259, 2.765], [10.543, 9.531, 2.072], [6.348, 0.999, 5.592], [10.856, 2.496, 5.308], [3.985, 5.111, 0.488], [8.399, 1.283, 11.415], [10.172, 5.285, 8.608], [11.342, 2.118, 9.311], [10.118, 8.415, 5.632], [2.86, 11.597, 0.232], [10.243, 3.913, 0.126], [3.416, 11.606, 5.705], [7.07, 2.921, 8.608]], "N": [[3.137, 7.263, 9.925], [11.867, 12.176, 8.839], [2.088, 10.459, 4.0], [11.837, 4.126, 1.909], [10.135, 0.474, 6.17], [8.988, 3.286, 10.243], [3.888, 12.065, 10.597], [9.256, 11.753, 10.374], [11.163, 10.34, 4.332], [0.587, 9.071, 10.763], [8.838, 11.449, 1.422]], "O": [[3.848, 0.99, 7.653], [3.276, 9.164, 0.374], [1.22, 0.407, 11.399], [12.292, 6.415, 9.294], [7.292, 0.645, 7.738], [9.355, 6.627, 6.878], [6.386, 5.374, 3.668], [6.099, 7.199, 6.793], [6.197, 7.011, 9.926], [3.962, 1.516, 4.898], [5.405, 10.949, 6.701], [10.831, 3.409, 7.437], [8.5, 5.379, 1.162], [6.694, 9.767, 9.854], [5.49, 3.382, 0.922], [7.59, 5.184, 8.312], [5.751, 6.609, 0.278], [12.059, 3.874, 10.887], [1.694, 6.193, 0.055], [10.26, 9.34, 12.029], [3.548, 4.928, 6.587], [5.033, 10.816, 3.928], [4.744, 0.451, 1.069], [8.864, 2.282, 1.218], [2.086, 10.704, 7.529], [11.427, 7.306, 1.397], [6.411, 1.277, 10.247], [7.679, 11.459, 4.532], [8.488, 9.554, 6.935], [6.354, 9.431, 1.002], [2.555, 7.369, 3.681], [1.447, 2.725, 8.7], [2.072, 1.087, 1.879], [9.143, 4.129, 4.36], [5.369, 4.15, 10.067], [11.801, 11.521, 1.392], [2.698, 3.437, 11.748], [5.396, 7.959, 3.796], [12.055, 8.968, 6.885], [9.166, 6.738, 10.315], [6.366, 1.567, 3.3], [11.823, 6.918, 4.234], [10.941, 1.453, 12.044], [10.676, 0.956, 3.428], [8.92, 7.945, 3.462], [0.891, 1.161, 5.563], [3.246, 4.62, 2.668], [6.694, 3.188, 6.27]], "Sc": [[10.199, 0.617, 1.507], [2.106, 7.978, 11.604], [9.68, 11.831, 4.461]]}}, "structure_relaxed_by_dft": {"cubic_cell_side_angstrom": 12.337, "positions_angstrom": {"La": [[0.94, 8.672, 4.866], [4.257, 5.939, 4.502], [2.659, 2.66, 6.617], [7.741, 7.832, 8.463], [1.56, 4.815, 10.007], [12.233, 11.508, 6.662], [4.602, 1.958, 11.404], [4.055, 2.121, 2.665], [9.091, 11.633, 8.01], [6.61, 11.707, 2.31], [7.593, 5.234, 5.877], [7.001, 7.314, 2.181], [1.214, 8.518, 8.614], [6.497, 9.496, 5.379], [1.009, 5.911, 2.277], [4.733, 5.942, 8.468], [0.796, 2.369, 0.388], [11.261, 7.397, 11.411], [8.227, 10.185, 11.726], [10.207, 5.79, 3.051], [11.598, 11.285, 11.135], [5.595, 11.689, 8.944], [7.416, 3.496, 2.541], [0.618, 12.237, 3.342], [2.108, 0.187, 9.151], [7.291, 5.355, 11.079], [5.193, 8.602, 11.283], [3.792, 9.256, 2.744], [10.595, 9.525, 2.071], [6.34, 1.012, 5.591], [10.854, 2.472, 5.33], [4.005, 5.114, 0.466], [8.379, 1.296, 11.417], [10.168, 5.268, 8.633], [11.387, 2.076, 9.326], [10.109, 8.389, 5.62], [2.837, 11.567, 0.237], [10.234, 3.935, 0.103], [3.43, 11.596, 5.67], [7.01, 2.923, 8.62]], "N": [[3.109, 7.249, 9.916], [11.903, 12.155, 8.841], [2.073, 10.468, 3.945], [11.832, 4.159, 1.902], [10.122, 0.435, 6.154], [8.906, 3.323, 10.305], [3.894, 11.874, 10.592], [9.255, 11.763, 10.373], [11.155, 10.342, 4.328], [0.602, 9.091, 10.746], [8.861, 11.446, 1.443]], "O": [[3.86, 0.959, 7.671], [3.263, 9.13, 0.384], [1.252, 0.453, 11.374], [12.273, 6.426, 9.28], [7.289, 0.667, 7.732], [9.346, 6.603, 6.877], [6.404, 5.381, 3.667], [6.096, 7.183, 6.764], [6.165, 7.027, 9.927], [3.931, 1.521, 4.891], [5.388, 10.893, 6.711], [10.777, 3.379, 7.471], [8.5, 5.392, 1.192], [6.742, 9.753, 9.839], [5.495, 3.373, 0.877], [7.549, 5.192, 8.343], [5.743, 6.64, 0.29], [12.022, 3.917, 10.842], [1.668, 6.176, 0.028], [10.253, 9.32, 12.018], [3.53, 4.917, 6.581], [5.034, 10.822, 3.922], [4.732, 0.444, 1.058], [8.863, 2.282, 1.218], [2.081, 10.659, 7.441], [11.471, 7.32, 1.404], [6.373, 1.264, 10.27], [7.674, 11.457, 4.517], [8.479, 9.54, 6.91], [6.346, 9.455, 1.005], [2.566, 7.392, 3.691], [1.467, 2.685, 8.716], [2.066, 1.119, 1.887], [9.143, 4.113, 4.356], [5.321, 4.15, 10.074], [11.831, 11.557, 1.374], [2.692, 3.431, 11.755], [5.409, 7.966, 3.784], [11.996, 8.981, 6.902], [9.169, 6.745, 10.33], [6.354, 1.582, 3.301], [11.851, 6.94, 4.237], [10.94, 1.488, 12.018], [10.663, 0.954, 3.419], [8.946, 7.926, 3.439], [0.862, 1.182, 5.584], [3.271, 4.638, 2.661], [6.664, 3.187, 6.286]], "Sc": [[10.204, 0.634, 1.502], [2.101, 7.965, 11.59], [9.667, 11.816, 4.431]]}}, "run_times": ["melt and quench on the learned potential PET-MAD-S 1.6 (with VASP's single points, to correct its pressure), 6 runs (97 to 102 atoms): 5,317 to 12,407 s each on 4 vCPUs (AMD EPYC, Intel Xeon).", "r²SCAN+rVV10 relaxation in VASP, 6 runs (97 to 102 atoms): 605 to 7,498 s each on 16 vCPUs (AMD EPYC, Intel Xeon).", "r²SCAN response to a field in VASP, 4 runs (97 to 102 atoms): 3,163 to 8,074 s each on 16 vCPUs (AMD EPYC, Intel Xeon).", "r²SCAN+rVV10 force constants in VASP, 4 runs (97 to 102 atoms): 1,412 to 2,593 s each on 16 vCPUs (AMD EPYC, Intel Xeon).", "r²SCAN+rVV10 elastic constants in VASP, 6 runs (97 to 102 atoms): 2,274 to 4,619 s each on 16 vCPUs (AMD EPYC, Intel Xeon).", "HSE06 levels in VASP, 4 runs (97 to 102 atoms): 450 to 675 s each on 16 vCPUs (AMD EPYC, Intel Xeon).", "r²SCAN optical spectrum in VASP (using only 16 of the vCPUs, for memory), 3 runs (102 atoms): 1,414 to 2,704 s each on 60 vCPUs (AMD EPYC, Intel Xeon).", "r²SCAN optical spectrum in VASP (97 atoms): 2,195 s on 16 vCPUs (AMD EPYC).", "r²SCAN optical spectrum in VASP, with no result as it ran out of memory, 3 runs: 1,262 to 2,539 s each on 16 vCPUs (AMD EPYC, Intel Xeon)."]}